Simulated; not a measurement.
{"series": "Core levels of the products of the adsorption of NF3 on H-ended Si", "what_changes": "the face", "about": "These values are gathered from the members' own records, and the series may have further members that aren't given here. A pair of members is compared in the methods that have both. The methods disagree on it if two put it in opposite orders, each by more than any stated margin, and it's otherwise too close to tell if one is within that margin. Signs are counted likewise. A percentage is null where the mean size is within the margin. Agreement between methods doesn't show that they're right.", "quantities": [{"quantity": "F 1s binding energy from the clean face's vacuum level, in eV", "methods_and_checks": ["Plane-wave PAW DFT in VASP 6.6.1, as the difference of total energies with and without a core hole, corrected on a surface for the hole's periodic images. Each functional takes the same structure, which r²SCAN+rVV10 in our DFT code relaxed, mostly from a learned potential's proposal. Each element's binding energies are tied to one measured line, so the functionals' agreement on their size shows little, and it's their changes between members that test them. The runs have a frozen core, and on our test molecules r²SCAN's 2p shifts of Al, Si, P and S were on average 6 to 7% larger than all-electron PySCF's, by up to 0.6 eV, and some metals' were off by as large a share or more. A small shift whose initial- and final-state parts nearly cancel can be off by a larger one. A member with unlike atoms of an element gives the sort that its note names. Unless the quantity names an element, that atom can be of another element from one member to the next, as the one that binds comes first. Outside metals each face has its own zero, its vacuum level, so a change of binding energy between faces includes that of their potentials, and spectra wouldn't show it as it stands. Members can differ in their site and coverage, and their own records have the known errors."], "members": [{"member": "Si(100)-(2×1), with one H on each dimer atom", "note": "1s of F, bonded to Si of the surface", "r²SCAN": 690.96, "HSE06": 690.87, "PBEsol": 690.87}, {"member": "Si(110), with one H on each top Si atom", "note": "1s of F, bonded to Si of the surface", "r²SCAN": 690.44, "HSE06": 690.35, "PBEsol": 690.37}, {"member": "Si(111), with one H on each top Si atom", "note": "1s of F, bonded to Si of the surface", "r²SCAN": 690.42, "HSE06": 690.32, "PBEsol": 690.33}], "agreement": {"margin": 0.1, "all methods": {"on_each_member's_sign": {"agree": 3, "disagree": 0}, "on_each_pair's_order": {"agree": 2, "disagree": 0, "too_close_to_tell": 1}}, "HSE06 against r²SCAN": {"on_each_member's_sign": {"agree": 3, "disagree": 0}, "on_each_pair's_order": {"agree": 2, "disagree": 0, "too_close_to_tell": 1}, "mean_difference": -0.0933, "mean_absolute_difference_as_percent_of_the_mean_size": 0.0, "mean_absolute_difference_in_changes_between_members_as_percent_of_their_mean_size": 1.9}, "PBEsol against r²SCAN": {"on_each_member's_sign": {"agree": 3, "disagree": 0}, "on_each_pair's_order": {"agree": 2, "disagree": 0, "too_close_to_tell": 1}, "mean_difference": -0.0833, "mean_absolute_difference_as_percent_of_the_mean_size": 0.0, "mean_absolute_difference_in_changes_between_members_as_percent_of_their_mean_size": 3.7}}}, {"quantity": "shift from free NF3's F bonded to N, in eV", "methods_and_checks": ["Plane-wave PAW DFT in VASP 6.6.1, as the difference of total energies with and without a core hole, corrected on a surface for the hole's periodic images. Each functional takes the same structure, which r²SCAN+rVV10 in our DFT code relaxed, mostly from a learned potential's proposal. Each element's binding energies are tied to one measured line, so the functionals' agreement on their size shows little, and it's their changes between members that test them. The runs have a frozen core, and on our test molecules r²SCAN's 2p shifts of Al, Si, P and S were on average 6 to 7% larger than all-electron PySCF's, by up to 0.6 eV, and some metals' were off by as large a share or more. A small shift whose initial- and final-state parts nearly cancel can be off by a larger one. A member with unlike atoms of an element gives the sort that its note names. Unless the quantity names an element, that atom can be of another element from one member to the next, as the one that binds comes first. Outside metals each face has its own zero, its vacuum level, so a change of binding energy between faces includes that of their potentials, and spectra wouldn't show it as it stands. Members can differ in their site and coverage, and their own records have the known errors."], "members": [{"member": "Si(100)-(2×1), with one H on each dimer atom", "note": "1s of F, bonded to Si of the surface; counted from free NF3's F bonded to N", "r²SCAN": -3.84, "HSE06": -3.98, "PBEsol": -3.9}, {"member": "Si(110), with one H on each top Si atom", "note": "1s of F, bonded to Si of the surface; counted from free NF3's F bonded to N", "r²SCAN": -4.35, "HSE06": -4.5, "PBEsol": -4.4}, {"member": "Si(111), with one H on each top Si atom", "note": "1s of F, bonded to Si of the surface; counted from free NF3's F bonded to N", "r²SCAN": -4.37, "HSE06": -4.53, "PBEsol": -4.44}], "agreement": {"margin": 0.1, "all methods": {"on_each_member's_sign": {"agree": 3, "disagree": 0}, "on_each_pair's_order": {"agree": 2, "disagree": 0, "too_close_to_tell": 1}}, "HSE06 against r²SCAN": {"on_each_member's_sign": {"agree": 3, "disagree": 0}, "on_each_pair's_order": {"agree": 2, "disagree": 0, "too_close_to_tell": 1}, "mean_difference": -0.15, "mean_absolute_difference_as_percent_of_the_mean_size": 3.6, "mean_absolute_difference_in_changes_between_members_as_percent_of_their_mean_size": 3.8}, "PBEsol against r²SCAN": {"on_each_member's_sign": {"agree": 3, "disagree": 0}, "on_each_pair's_order": {"agree": 2, "disagree": 0, "too_close_to_tell": 1}, "mean_difference": -0.06, "mean_absolute_difference_as_percent_of_the_mean_size": 1.4, "mean_absolute_difference_in_changes_between_members_as_percent_of_their_mean_size": 3.8}}}, {"quantity": "N 1s binding energy from the clean face's vacuum level, in eV", "methods_and_checks": ["Plane-wave PAW DFT in VASP 6.6.1, as the difference of total energies with and without a core hole, corrected on a surface for the hole's periodic images. Each functional takes the same structure, which r²SCAN+rVV10 in our DFT code relaxed, mostly from a learned potential's proposal. Each element's binding energies are tied to one measured line, so the functionals' agreement on their size shows little, and it's their changes between members that test them. The runs have a frozen core, and on our test molecules r²SCAN's 2p shifts of Al, Si, P and S were on average 6 to 7% larger than all-electron PySCF's, by up to 0.6 eV, and some metals' were off by as large a share or more. A small shift whose initial- and final-state parts nearly cancel can be off by a larger one. A member with unlike atoms of an element gives the sort that its note names. Unless the quantity names an element, that atom can be of another element from one member to the next, as the one that binds comes first. Outside metals each face has its own zero, its vacuum level, so a change of binding energy between faces includes that of their potentials, and spectra wouldn't show it as it stands. Members can differ in their site and coverage, and their own records have the known errors."], "members": [{"member": "Si(100)-(2×1), with one H on each dimer atom", "note": "1s of N in FN, bonded to F, and to 2 Si of the surface; its own record has a doubt. Its energy was slow to settle, probably as electrons drifted into a level that the hole pulls down, so every functional's value may include some or all of that transfer.", "r²SCAN": 403.74, "HSE06": 404.04, "PBEsol": 403.79}, {"member": "Si(110), with one H on each top Si atom", "note": "1s of N in F2HN (which has no bond to the surface), bonded to H and 2 F; its own record has a doubt. Its energy was slow to settle, probably as electrons drifted into a level that the hole pulls down, so every functional's value may include some or all of that transfer.", "r²SCAN": 408.14, "HSE06": 408.7, "PBEsol": 408.01}, {"member": "Si(111), with one H on each top Si atom", "note": "1s of N in F2N, bonded to 2 F, and to Si of the surface; its own record has a doubt. Its energy was slow to settle, probably as electrons drifted into a level that the hole pulls down, so every functional's value may include some or all of that transfer.", "r²SCAN": 406.5, "HSE06": 406.8, "PBEsol": 406.49}], "agreement": {"margin": 0.1, "all methods": {"on_each_member's_sign": {"agree": 3, "disagree": 0}, "on_each_pair's_order": {"agree": 3, "disagree": 0}}, "HSE06 against r²SCAN": {"on_each_member's_sign": {"agree": 3, "disagree": 0}, "on_each_pair's_order": {"agree": 3, "disagree": 0}, "mean_difference": 0.387, "mean_absolute_difference_as_percent_of_the_mean_size": 0.1, "mean_absolute_difference_in_changes_between_members_as_percent_of_their_mean_size": 5.9}, "PBEsol against r²SCAN": {"on_each_member's_sign": {"agree": 3, "disagree": 0}, "on_each_pair's_order": {"agree": 3, "disagree": 0}, "mean_difference": -0.03, "mean_absolute_difference_as_percent_of_the_mean_size": 0.0, "mean_absolute_difference_in_changes_between_members_as_percent_of_their_mean_size": 4.1}}}, {"quantity": "shift from free NF3's N bonded to 3 F, in eV", "methods_and_checks": ["Plane-wave PAW DFT in VASP 6.6.1, as the difference of total energies with and without a core hole, corrected on a surface for the hole's periodic images. Each functional takes the same structure, which r²SCAN+rVV10 in our DFT code relaxed, mostly from a learned potential's proposal. Each element's binding energies are tied to one measured line, so the functionals' agreement on their size shows little, and it's their changes between members that test them. The runs have a frozen core, and on our test molecules r²SCAN's 2p shifts of Al, Si, P and S were on average 6 to 7% larger than all-electron PySCF's, by up to 0.6 eV, and some metals' were off by as large a share or more. A small shift whose initial- and final-state parts nearly cancel can be off by a larger one. A member with unlike atoms of an element gives the sort that its note names. Unless the quantity names an element, that atom can be of another element from one member to the next, as the one that binds comes first. Outside metals each face has its own zero, its vacuum level, so a change of binding energy between faces includes that of their potentials, and spectra wouldn't show it as it stands. Members can differ in their site and coverage, and their own records have the known errors."], "members": [{"member": "Si(100)-(2×1), with one H on each dimer atom", "note": "1s of N in FN, bonded to F, and to 2 Si of the surface; counted from free NF3's N bonded to 3 F; its own record has a doubt. Its energy was slow to settle, probably as electrons drifted into a level that the hole pulls down, so every functional's value may include some or all of that transfer.", "r²SCAN": -10.47, "HSE06": -10.48, "PBEsol": -10.34}, {"member": "Si(110), with one H on each top Si atom", "note": "1s of N in F2HN (which has no bond to the surface), bonded to H and 2 F; counted from free NF3's N bonded to 3 F; its own record has a doubt. Its energy was slow to settle, probably as electrons drifted into a level that the hole pulls down, so every functional's value may include some or all of that transfer.", "r²SCAN": -6.07, "HSE06": -5.82, "PBEsol": -6.12}, {"member": "Si(111), with one H on each top Si atom", "note": "1s of N in F2N, bonded to 2 F, and to Si of the surface; counted from free NF3's N bonded to 3 F; its own record has a doubt. Its energy was slow to settle, probably as electrons drifted into a level that the hole pulls down, so every functional's value may include some or all of that transfer.", "r²SCAN": -7.71, "HSE06": -7.72, "PBEsol": -7.64}], "agreement": {"margin": 0.1, "all methods": {"on_each_member's_sign": {"agree": 3, "disagree": 0}, "on_each_pair's_order": {"agree": 3, "disagree": 0}}, "HSE06 against r²SCAN": {"on_each_member's_sign": {"agree": 3, "disagree": 0}, "on_each_pair's_order": {"agree": 3, "disagree": 0}, "mean_difference": 0.0767, "mean_absolute_difference_as_percent_of_the_mean_size": 1.1, "mean_absolute_difference_in_changes_between_members_as_percent_of_their_mean_size": 5.9}, "PBEsol against r²SCAN": {"on_each_member's_sign": {"agree": 3, "disagree": 0}, "on_each_pair's_order": {"agree": 3, "disagree": 0}, "mean_difference": 0.05, "mean_absolute_difference_as_percent_of_the_mean_size": 1.0, "mean_absolute_difference_in_changes_between_members_as_percent_of_their_mean_size": 4.1}}}, {"quantity": "shift from the substrate's own line, of a surface atom that the species has changed, in eV", "methods_and_checks": ["Plane-wave PAW DFT in VASP 6.6.1, as the difference of total energies with and without a core hole, corrected on a surface for the hole's periodic images. Each functional takes the same structure, which r²SCAN+rVV10 in our DFT code relaxed, mostly from a learned potential's proposal. Each element's binding energies are tied to one measured line, so the functionals' agreement on their size shows little, and it's their changes between members that test them. The runs have a frozen core, and on our test molecules r²SCAN's 2p shifts of Al, Si, P and S were on average 6 to 7% larger than all-electron PySCF's, by up to 0.6 eV, and some metals' were off by as large a share or more. A small shift whose initial- and final-state parts nearly cancel can be off by a larger one. A member with unlike atoms of an element gives the sort that its note names. Unless the quantity names an element, that atom can be of another element from one member to the next, as the one that binds comes first. Outside metals each face has its own zero, its vacuum level, so a change of binding energy between faces includes that of their potentials, and spectra wouldn't show it as it stands. Members can differ in their site and coverage, and their own records have the known errors."], "members": [{"member": "Si(100)-(2×1), with one H on each dimer atom", "note": "2p3/2 of surface Si bonded to Si, and to 2 F and N of the species", "r²SCAN": 3.07, "HSE06": 3.07, "PBEsol": 2.74}, {"member": "Si(110), with one H on each top Si atom", "note": "2p3/2 of surface Si bonded to 3 Si, and to F of the species", "r²SCAN": 1.24, "HSE06": 1.25, "PBEsol": 1.12}, {"member": "Si(111), with one H on each top Si atom", "note": "2p3/2 of surface Si bonded to 2 Si, and to F and N of the species", "r²SCAN": 1.74, "HSE06": 1.78, "PBEsol": 1.53}], "agreement": {"margin": 0.1, "all methods": {"on_each_member's_sign": {"agree": 3, "disagree": 0}, "on_each_pair's_order": {"agree": 3, "disagree": 0}}, "HSE06 against r²SCAN": {"on_each_member's_sign": {"agree": 3, "disagree": 0}, "on_each_pair's_order": {"agree": 3, "disagree": 0}, "mean_difference": 0.0167, "mean_absolute_difference_as_percent_of_the_mean_size": 0.8, "mean_absolute_difference_in_changes_between_members_as_percent_of_their_mean_size": 2.2}, "PBEsol against r²SCAN": {"on_each_member's_sign": {"agree": 3, "disagree": 0}, "on_each_pair's_order": {"agree": 3, "disagree": 0}, "mean_difference": -0.22, "mean_absolute_difference_as_percent_of_the_mean_size": 10.9, "mean_absolute_difference_in_changes_between_members_as_percent_of_their_mean_size": 11.5}}}]}